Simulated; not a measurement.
{"formula": "BaPtGa6", "space_group": "P4/mmm", "property": "plasma frequency and Fermi velocity", "method": {"name": "r²SCAN", "program": "The DFT code and BoltzTraP2 26.3.1", "known_error": "In our tests on 28 metals, its plasma frequencies missed the measured ones by 13% in the median and were mostly too high, most of all in the magnets Fe and FeSn, at 1.7 and 2.6 times the measured."}, "notes": ["BoltzTraP2 interpolated the bands from 135 irreducible k-points. The sums over the Fermi surface are at 300 K, without spin–orbit coupling. The plasma frequency is Drude's, unscreened. All electrons are taken to have one mean free path λ, which isn't calculated. Correlations that make electrons heavier are left out."], "structure": {"cell": {"a": 4.461, "c": 8.118}, "sites": [["Ba", "1a", 0, 0, 0], ["Pt", "1b", 0, 0, 0.5], ["Ga", "2h", 0.5, 0.5, 0.1581], ["Ga", "4i", 0, 0.5, 0.335]], "relaxed_in": "r²SCAN", "starting_structure": "a calculated one from the Open Quantum Materials Database"}, "values": {"plasma_frequency_eV": 4.88, "rms_fermi_velocity_1e5_m_per_s": 8.21, "resistivity_times_mean_free_path_1e-16_ohm_m2": 17.6, "lowest_plasma_frequency_eV": 3.08, "highest_plasma_frequency_eV": 5.57, "resistivity_times_mean_free_path_along_best_axis_1e-16_ohm_m2": 13.7, "resistivity_times_mean_free_path_along_worst_axis_1e-16_ohm_m2": 40.7}, "ground_state": {"method": "r²SCAN", "program": "dft", "energy_above_hull_meV_per_atom": 0, "magnetic_order": "none"}, "notes_on_the_results": {"notes": ["The plasma frequency is 5.57 eV in the ab plane and 3.08 along c, with a root mean square of 4.88. On their own k-mesh, these sums have 0.27 states per eV and atom at the Fermi level.", "The resistivity times λ is 13.7 × 10⁻¹⁶ Ω m² in the ab plane and 40.7 along c, with a harmonic mean of 17.6."]}, "run_times": {"this_property": ["r²SCAN single point with band energies, 2 runs (8 atoms, 294 k-points): 19 s (bands at 56 k-points) and 28 s (bands at 135 k-points) on 4 vCPUs (AMD EPYC).", "r²SCAN single point with band energies (8 atoms, 294 k-points, bands at 320 k-points): 14 s on 16 vCPUs (AMD EPYC).", "BoltzTraP2, band interpolation and Boltzmann transport, 2 runs (8 atoms, 5 bands): 8 s (56 irreducible k-points) and 9 s (135 irreducible k-points) on 4 vCPUs (AMD EPYC).", "Together these used 8.0 vCPU-minutes."]}}